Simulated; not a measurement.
{"formula": "Ni3Mn2V(PO4)6", "space_group": "R3", "property": "band gap", "method": {"name": "HSE06, without phonons or spin–orbit coupling", "program": "dft", "known_error": "In our tests HSE06 and r²SCAN disagreed on which magnets are half-metals, as on Co₂MnSi and Co₂FeSi, and we have no test of one spin's gap against measurement."}, "notes": ["HSE06 exaggerates a metal's splitting of the spins, and can make a half-metal of one that really has no such gap, or no moments.", "The calculation keeps the crystal's symmetry, so it could miss a gap that needs orbitals or charges to order, or atoms to pair.", "The remaining notes are on the crystal's structure and ground state.", "r²SCAN+U can choose the wrong magnetic order, or give one to a crystal that really has none."], "caution": "The crystal's structure or ground state is in some doubt; see the notes after the results.", "values": {"band_gap_eV": 0.0, "gap_of_one_spin_eV": 2.43, "sizes_of_the_largest_moments_within_atomic_spheres_μB": {"Mn": 4.17, "Ni": 1.71, "O": 0.1}}, "structure": {"cell": {"a": 8.511, "c": 20.418}, "sites": [["Ni", "3a", 0, 0, 0], ["Ni", "3a", 0, 0, 0.2153], ["Ni", "3a", 0, 0, 0.5003], ["Mn", "3a", 0, 0, 0.359], ["Mn", "3a", 0, 0, 0.8578], ["V", "3a", 0, 0, 0.7114], ["P", "9b", -0.0006, 0.706, 0.1057], ["P", "9b", 0.0393, 0.3708, 0.2736], ["O", "9b", -0.0055, 0.7964, 0.0432], ["O", "9b", 0.0168, 0.1881, 0.667], ["O", "9b", 0.0034, 0.8323, 0.776], ["O", "9b", 0.0298, 0.1896, 0.2893], ["O", "9b", 0.1333, 0.6747, 0.8353], ["O", "9b", 0.1402, 0.46, 0.2123], ["O", "9b", 0.1703, 0.6836, 0.0983], ["O", "9b", 0.1644, 0.4844, 0.6004]], "relaxed_in": "r²SCAN+U (U = 2.4 eV on Ni, 1.7 eV on Mn and 1 eV on V)", "starting_structure": "a calculated one from the Materials Project"}, "ground_state": {"method": "r²SCAN+U", "program": "dft", "energy_above_hull_meV_per_atom": 123, "band_gap_eV": 0.0, "magnetic_order": "ferromagnetic", "kind_of_order_is_decided_in_this_method": false}, "notes_on_the_results": {"notes": ["The valence and conduction bands overlap, by at least 0.06 eV.", "It is a half-metal in HSE06: the minority spin has a gap of 2.43 eV, with the Fermi level about 0.6 eV above the gap's lower edge.", "In r²SCAN+U it is a half-metal too.", "The remaining notes are on the crystal's structure and ground state.", "The Mn ions lie on a symmetry axis and, by a rough count from the net moment, may have their d level partly filled, and no run started from a Jahn–Teller distortion that alternates from ion to ion. So r²SCAN+U could have missed a gap that needs such a distortion, or an order of the orbitals or charges.", "The crystal comes out as a metal with its U, which suits insulators: a U favours moments, and an order of charges or orbitals that would open a gap can be missed."]}, "run_times": {"this_property": ["HSE06 single point with band energies, 2 runs (36 atoms, 50 k-points, bands at 8 k-points, spin-polarised): 3.2 to 3.9 min each on 32 vCPUs (AMD EPYC).", "PBEsol+U single point, 6 runs (36 atoms, 9 k-points, spin-polarised): 20 to 36 s each on 4 vCPUs (AMD EPYC), summing to 3.0 min.", "PBEsol+U search for the lowest filling of the orbitals (36 atoms, 9 k-points, spin-polarised, light settings): 4.4 min on 4 vCPUs (AMD EPYC).", "Together these used 4.3 vCPU-hours."]}}